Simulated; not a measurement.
{"title": "Selective deposition: binding and first reactions of aniline on Si(100)-(2×1), with one H on each dimer atom", "notation": "A star marks what is bound to the surface.", "series": [{"series": "Selective deposition: aniline on each surface", "what_changes": "the surface"}, {"series": "Selective deposition: each inhibitor on Si(100)-(2×1), with one H on each dimer atom", "what_changes": "the inhibitor"}], "method": {"slab": "The slab was cut from the bulk crystal, with 7 atomic layers and an H-capped back. The lowest 2 layers and their H are held. For this record DFT relaxed all but the 32 held atoms of the slab's 80 (Si₅₆H₂₄), in a periodic cell of 10.87 by 10.87 Å at 90° (1.18 nm²) that is 30 Å high.", "dft": "Plane-wave PAW DFT, with a cutoff of 510 eV (around which the plane waves fade out), a 2×2 mesh of k-points shifted from Γ by 0.5 and 0.5 of a step, Gaussian smearing of 0.01 eV and a dipole correction. Each gas is one molecule in a box, at the same cutoff. Structures were converged on r²SCAN+rVV10's own forces, to 0.03 eV/Å unless a doubt says otherwise, by our optimiser, in which a learned potential only chooses the next point. Each energy is then a single point with a search for lower electronic states, magnetic ones included. The values in HSE06-D3(BJ), optB88-vdW, rev-vdW-DF2 and ωB97M-V are such single points on r²SCAN+rVV10's structures, and not those methods' own minima or saddles.", "search_for_poses": "Poses of the whole molecule were proposed by the learned potential PET-MAD-S 1.6.0 and another learned potential, from 240 starts and by brief heating. DFT relaxed 6 of the lowest. The bound state is the lowest that stayed whole, of those and of the reactions' own starts, and a lower one may exist.", "search_for_reactions": "The sorts of reaction were chosen by rule, from the molecule's groups and the face's sites. Each was searched with the potential PET-MAD (PET-MAD-S 1.6, learned from r²SCAN without spin), with D3(BJ) added, from many docked starts at a few sites of each kind and from the lowest poses, by climbing from half-made bonds and by driving them. A second search with a learned potential proposed further paths. DFT followed the likeliest paths of the likeliest sorts, going by their tops and by how firmly their products are held. A product is its own path's, and a lower one may lie at another site. A saddle has a negative curvature in DFT, and was followed down on both sides. No barrier was searched for between the gas, the bound state and a path's own start. A lower path, or another reaction altogether, may exist.", "warnings": "The optimiser's points go through the program's interface for dynamics, which can warn of a trajectory's energy whenever the search jumps to an unrelated structure. A real change of electronic state at a given structure shows against its single point, and is then listed as a doubt.", "states": "All of these are r²SCAN+rVV10's, unless a key names another method. An atom's number is its place in the cell, and a bonded neighbour is any atom within about 1.3 times the sum of the covalent radii, which at a saddle can be a mere contact. Energies count from the surface before the step, with any arriving gas far away. An imaginary wavenumber is from DFT's curvature along a direction that the optimiser's model gave, so its size is a lower limit. Bader's charges are left out where their basins were doubtful, and on a slab with covalent bonds between like atoms, where their signs can mislead. Löwdin's are on another scale, and are too positive by the electrons that their orbitals miss, as their mean shows. A slab's gap and edges are those of the whole thin slab at its k-points, surface states and underside included, so they aren't the material's own. Those points omit Γ, so they can overstate even the slab's gap, and serve only to compare states. Where a molecule has no bound empty level, its LUMO is a state of its box. The dipole is the whole cell's, and is positive where its positive end is on top. Lists of vibrations hold the other atoms still, and so can give a smaller imaginary one. Positions are those of the molecule and the atoms that hold it, with the vacuum along +z."}, "known_errors": ["This method's transition states missed our check against measurements: r²SCAN+rVV10 put 18 of 19, mostly of small molecules on silicon and metals, lower against the gas than experiments do, and was off by 0.38 eV on average (76% of their mean size, or 3.7 decades in a rate at 250 °C), and rev-vdW-DF2 by 0.30 eV (59%). A second check judged r²SCAN+rVV10's mean errors by pass marks that we fixed beforehand. Its measurements are mostly of small molecules, and its desorptions mostly of weakly bound ones, near 200 K. The 55 free-energy barriers to desorption from metals were 22% off, mostly too high, which passes, but is no better than guessing one value for all (rev-vdW-DF2 was 30% off, mostly too low, and misses). Without Au and Ag r²SCAN+rVV10's error is 32%, which would miss. The 31 on bare oxides and graphite were 18% off, which passes (rev-vdW-DF2 was 29% off, and misses). The 20 prefactors of desorption were 1.5 decades off, mostly too high, which only just passes, but is no better than guessing one value for all. The 16 free-energy barriers to a first reaction on metals were 26% off, mostly too low, which misses (rev-vdW-DF2 was 26% off, mostly too low, and misses). The 14 free-energy barriers to a layer's decomposition on metals were 51% off, mostly too high, which misses, and is no better than guessing one value for all (rev-vdW-DF2 was 50% off, and misses). The worst was four times too high, in a perfect layer that left its fragments no free site, and 3 more layers gave no value. The 10 chances that a precursor reacts at a collision were 4.2 decades off, too high in 8, which misses, and is no better than guessing one value for all (rev-vdW-DF2 was 4.0 decades off, too high in 8, and misses). About half of those references are our estimates from the dose that saturates a face, whereas the calculation is for its best site. The 12 chances that H₂ or CH₄ reacts at a collision with a metal were 1.6 decades off, too high in 12, which passes (rev-vdW-DF2 was 1.0 decades off, too high in 10, and passes). The 43 full layers' densities were 27% off, which misses. On metals the outcome was right for 42 of 43 molecules that react on heating, and 18 of 27 that leave whole, which misses. Another 5 of its slowest cases hadn't ended. No rate was checked for a precursor of Mo, Ru or Hf, on a native oxide, or for any precursor on a layer.", "In r²SCAN+rVV10, 39 bound states moved by 0.02 eV on average (1% of the binding), and by 0.2 eV at most. The tops of 34 fastest reactions moved by 0.11 eV (11% of the barrier): four were lower by 0.1 to 0.5 eV, and three were higher, the worst by 0.8 and 1.2 eV. Once a slower reaction's top fell by 0.5 eV, which made it the fastest. Both searches share their potentials and their rules for sites, so they can miss the same path.", "Outside the rates, energies are electronic ones, extrapolated to no smearing, with no zero-point, thermal or entropy terms and no spin–orbit coupling. They hold for this slab and coverage, and the slab's size wasn't varied for this case.", "The face is one ideal slab, without steps, defects or impurities other than any that its description names, and it carries one such molecule in each cell.", "These are calculated steps on ideal slabs, and no forecast of whether or where a film grows, even where the methods agree. A rule that we built on such steps called 22 of 50 published cases of selective deposition rightly (44%), where always saying “no selectivity” gets 25.", "Our H-terminated Si(100) is taken to keep all its H, but a dimer's loss of H₂ costs only 2.2 eV on average in r²SCAN+rVV10. So a hot face has some bare dimers, whose reactions are left out, and can outweigh those that are given."], "doubts": ["This is the flat monohydride, whereas a wafer that was last cleaned in HF is rougher and richer in H."], "binding": {"value": {"quantity": "adsorption energy, which is negative where it binds. With its sign turned it's the barrier to desorption, if none lies in the way of adsorption", "eV": {"r²SCAN+rVV10": -0.38, "HSE06-D3(BJ)": -0.48, "optB88-vdW": -0.5, "rev-vdW-DF2": -0.38, "ωB97M-V": -0.46}, "agreement": "The slab's 5 methods with dispersion agree on the sign, and span 0.12 eV, or 32% of r²SCAN+rVV10's value."}, "relaxed_poses_above_the_lowest_in_r²SCAN+rVV10_eV": "0.00, 0.00, 0.00, 0.00, 0.00, 0.01. These are the relaxations' own energies, before any search for a lower magnetic state.", "held_by": "no bond or hydrogen bond, going by distances", "shortest_distances_Å": {"its C to the face's H": 2.6}, "states": {"the surface alone": {"bonded_neighbours_Å": {"H78": "Si54 1.49"}, "loewdin_charges_e": {"H78": -0.04, "mean of all atoms": 0.04}, "gap_eV": {"r²SCAN+rVV10": 1.69, "HSE06-D3(BJ)": 2.12}, "band_edges_from_the_vacuum_eV": {"r²SCAN+rVV10": {"highest_filled": -5.24, "lowest_empty": -3.56}, "HSE06-D3(BJ)": {"highest_filled": -5.49, "lowest_empty": -3.37}}, "dipole_e_Å": 0.04}, "the free molecule": {"bonded_neighbours_Å": {"N81": "H88 1.01, H89 1.01, C82 1.39", "C82": "N81 1.39, C87 1.40, C83 1.40", "C83": "H90 1.08, C84 1.39, C82 1.40"}, "loewdin_charges_e": {"N81": -0.55, "C82": 0.2, "C83": -0.17, "mean of all atoms": 0.04}, "homo_lumo_gap_eV": {"r²SCAN+rVV10": 4.29, "HSE06-D3(BJ)": 5.05}}, "the bound molecule": {"bonded_neighbours_Å": {"H78": "Si54 1.48", "N81": "H88 1.01, H89 1.01, C82 1.39", "C82": "N81 1.39, C87 1.40, C83 1.40", "C83": "H90 1.08, C84 1.39, C82 1.40"}, "loewdin_charges_e": {"H78": -0.03, "N81": -0.54, "C82": 0.19, "C83": -0.17, "mean of all atoms": 0.04}, "gap_eV": {"r²SCAN+rVV10": 1.68, "HSE06-D3(BJ)": 2.12}, "dipole_e_Å": 0.08}}, "vibrations": {"method": "r²SCAN+rVV10, harmonic, with imaginary wavenumbers written as negative", "moving_atoms": "C6H7N", "zero_point_energy_less_the_reactants_eV": 0.02, "wavenumbers_per_cm": [3656, 3549, 3187, 3167, 3164, 3150, 3147, 1645, 1631, 1619, 1528, 1498, 1378, 1363, 1306, 1198, 1177, 1132, 1062, 1048, 1014, 989, 971, 883, 835, 828, 764, 709, 633, 562, 537, 507, 414, 393, 343, 232, 75, 54, 48, 42, 28, 26]}, "positions_Å": "Si54 10.35 8.66 14.95; H78 10.67 8.25 16.34; N81 13.77 8.17 17.39; C82 12.58 8.17 18.10; C83 11.90 6.97 18.33; C84 10.64 6.98 18.93; C85 10.05 8.18 19.31; C86 10.74 9.37 19.11; C87 11.99 9.37 18.51; H88 14.36 8.98 17.52; H89 14.29 7.31 17.39; H90 12.34 6.03 18.02; H91 10.13 6.04 19.09; H92 9.07 8.18 19.78; H93 10.30 10.31 19.42; H94 12.52 10.31 18.35"}, "reactions": [{"sort": "scission of its N–H bond", "equation": "aniline → NHPh* + H*, by N–H scission, opening one of the face's Si–Si bonds", "reacting_bonds": {"where_the_path's_search_began": "with the molecule's H brought to a SiH bonded to three Si, and its N to a SiH bonded to three Si, across the bond between those", "bonds_to_form": ["H88–Si53", "N81–Si50"], "bonds_to_break": ["N81–H88", "Si53–Si50"]}, "outcome": "One saddle was found on the path.", "doubts": ["Some of these results are doubtful; see the notes after them."], "values": [{"quantity": "barrier, from the bound molecule to the highest saddle", "eV": {"r²SCAN+rVV10": 1.08, "HSE06-D3(BJ)": 1.02, "optB88-vdW": 1.04, "rev-vdW-DF2": 1.03, "ωB97M-V": 1.05}, "agreement": "The slab's 5 methods with dispersion span 0.06 eV, or 6% of r²SCAN+rVV10's value."}, {"quantity": "energy of the highest saddle, from the reactants apart", "eV": {"r²SCAN+rVV10": 0.71, "HSE06-D3(BJ)": 0.54, "optB88-vdW": 0.54, "rev-vdW-DF2": 0.65, "ωB97M-V": 0.59}, "agreement": "The slab's 5 methods with dispersion agree on the sign, and span 0.17 eV, or 24% of r²SCAN+rVV10's value."}, {"quantity": "reaction energy with all the products on the surface, from the reactants apart", "eV": {"r²SCAN+rVV10": -0.59, "HSE06-D3(BJ)": -0.64, "optB88-vdW": -0.76, "rev-vdW-DF2": -0.56, "ωB97M-V": -0.77}, "agreement": "The slab's 5 methods with dispersion agree on the sign, and span 0.21 eV, or 36% of r²SCAN+rVV10's value."}], "notes": ["Where two minima follow each other on the path, the saddle between them wasn't located. They can differ in conformation or in bonding."], "states": [{"state": "the path's start", "is": "a minimum", "energy_eV": -0.38, "lengths_Å": {"H88–Si53": 3.63, "N81–Si50": 3.8, "N81–H88": 1.01, "Si53–Si50": 2.41}, "bonded_neighbours_Å": {"Si50": "H74 1.49, Si41 2.35, Si42 2.36, Si53 2.41", "Si53": "H77 1.49, Si44 2.36, Si45 2.36, Si50 2.41", "N81": "H89 1.01, H88 1.01, C82 1.39", "H88": "N81 1.01"}, "loewdin_charges_e": {"Si50": 0.16, "Si53": 0.16, "N81": -0.54, "H88": 0.33, "mean of all atoms": 0.04}, "gap_eV": {"r²SCAN+rVV10": 1.69, "HSE06-D3(BJ)": 2.12}, "dipole_e_Å": 0.15}, {"state": "the saddle", "is": "a saddle", "energy_eV": 0.71, "lengths_Å": {"H88–Si53": 2.55, "N81–Si50": 1.96, "N81–H88": 1.03, "Si53–Si50": 3.17}, "angles_deg": {"N81–H88–Si53": 128, "Si50–Si53–H88": 48, "H88–N81–Si50": 103, "Si53–Si50–N81": 76}, "imaginary_wavenumber_per_cm": 126, "bonded_neighbours_Å": {"Si50": "H74 1.52, N81 1.96, Si42 2.33, Si41 2.33", "Si53": "H77 1.52, Si45 2.34, Si44 2.34", "N81": "H89 1.02, H88 1.03, C82 1.46, Si50 1.96", "H88": "N81 1.03"}, "loewdin_charges_e": {"Si50": 0.41, "Si53": -0.21, "N81": -0.45, "H88": 0.33, "mean of all atoms": 0.04}, "gap_eV": {"r²SCAN+rVV10": 1.56, "HSE06-D3(BJ)": 1.95}, "dipole_e_Å": 0.73}, {"state": "intermediate 1", "is": "a minimum", "energy_eV": 0.53, "lengths_Å": {"H88–Si53": 2.15, "N81–Si50": 1.88, "N81–H88": 1.11, "Si53–Si50": 3.85}}, {"state": "the path's end", "is": "a minimum", "energy_eV": -0.59, "lengths_Å": {"H88–Si53": 1.49, "N81–Si50": 1.74, "N81–H88": 2.72, "Si53–Si50": 4.3}, "bonded_neighbours_Å": {"Si50": "H74 1.49, N81 1.74, Si42 2.35, Si41 2.36", "Si53": "H88 1.49, H77 1.49, Si44 2.35, Si45 2.35", "N81": "H89 1.01, C82 1.40, Si50 1.74", "H88": "Si53 1.49"}, "loewdin_charges_e": {"Si50": 0.6, "Si53": 0.27, "N81": -0.6, "H88": -0.1, "mean of all atoms": 0.04}, "gap_eV": {"r²SCAN+rVV10": 1.7, "HSE06-D3(BJ)": 2.14}, "dipole_e_Å": 0.07}], "vibrations_at_its_top": {"method": "r²SCAN+rVV10, harmonic, with imaginary wavenumbers written as negative", "moving_atoms": "C6H9NSi2", "zero_point_energy_less_the_reactants_eV": 0.05, "wavenumbers_per_cm": [3439, 3229, 3192, 3183, 3172, 3166, 3160, 2021, 2010, 1641, 1632, 1566, 1522, 1496, 1379, 1365, 1214, 1199, 1185, 1172, 1125, 1102, 1050, 1021, 1008, 984, 951, 922, 846, 807, 765, 714, 700, 680, 629, 614, 559, 546, 493, 456, 413, 383, 348, 327, 305, 277, 184, 153, 105, 79, 65, 37, 29, -134]}, "positions_Å": {"the saddle": "Si41 4.12 6.69 13.71; Si42 6.89 9.47 13.68; Si44 6.77 4.17 13.77; Si45 9.42 6.81 13.76; Si50 5.44 8.17 14.95; Si53 7.67 5.92 15.04; H74 4.40 9.20 15.35; H77 8.34 5.25 16.23; N81 5.89 8.02 16.85; C82 4.92 7.30 17.65; C83 3.69 7.89 17.92; C84 2.75 7.18 18.66; C85 3.04 5.90 19.12; C86 4.27 5.33 18.84; C87 5.22 6.02 18.10; H88 6.79 7.51 16.83; H89 6.04 8.96 17.19; H90 3.46 8.88 17.54; H91 1.79 7.63 18.86; H92 2.30 5.35 19.69; H93 4.49 4.32 19.18; H94 6.18 5.58 17.87", "the path's end": "Si41 4.10 6.75 13.75; Si42 6.86 9.48 13.74; Si44 6.74 4.11 13.73; Si45 9.49 6.84 13.72; Si50 5.23 8.40 15.02; Si53 8.25 5.34 15.03; H74 4.19 9.46 15.17; H77 9.21 4.39 15.66; N81 5.71 7.94 16.63; C82 4.81 7.32 17.52; C83 3.49 7.78 17.62; C84 2.60 7.14 18.47; C85 3.00 6.06 19.24; C86 4.32 5.62 19.15; C87 5.21 6.24 18.30; H88 7.57 6.02 16.16; H89 6.66 7.61 16.74; H90 3.17 8.63 17.04; H91 1.58 7.51 18.54; H92 2.30 5.56 19.90; H93 4.65 4.77 19.75; H94 6.24 5.88 18.23"}, "notes_on_the_results": {"doubts": ["N81–H88 parted between intermediate 1 and the path's end, where no saddle was located, so the saddles given are those of other parts of the step."]}}, {"sort": "coupling of its N–H with the face's Si–H, which frees H₂", "equation": "Si–H* + aniline → Si–NHPh* + H₂", "reacting_bonds": {"where_the_path's_search_began": "at a SiH bonded to three Si, with that group's own hydrogen", "bonds_to_form": ["H78–H89", "N81–Si54"], "bonds_to_break": ["Si54–H78", "N81–H89"]}, "outcome": "One saddle was found on the path.", "doubts": ["Some of these results are doubtful; see the notes after them."], "values": [{"quantity": "barrier, from the bound molecule to the highest saddle", "eV": {"r²SCAN+rVV10": 1.75, "HSE06-D3(BJ)": 1.65, "optB88-vdW": 1.74, "rev-vdW-DF2": 1.65, "ωB97M-V": 1.8}, "agreement": "The slab's 5 methods with dispersion span 0.15 eV, or 9% of r²SCAN+rVV10's value."}, {"quantity": "energy of the highest saddle, from the reactants apart", "eV": {"r²SCAN+rVV10": 1.37, "HSE06-D3(BJ)": 1.17, "optB88-vdW": 1.24, "rev-vdW-DF2": 1.27, "ωB97M-V": 1.33}, "agreement": "The slab's 5 methods with dispersion agree on the sign, and span 0.20 eV, or 15% of r²SCAN+rVV10's value."}, {"quantity": "reaction energy with all the products on the surface, from the reactants apart", "eV": {"r²SCAN+rVV10": -0.38, "HSE06-D3(BJ)": -0.46, "optB88-vdW": -0.57, "rev-vdW-DF2": -0.42, "ωB97M-V": -0.47}, "agreement": "The slab's 5 methods with dispersion agree on the sign, and span 0.19 eV, or 50% of r²SCAN+rVV10's value."}, {"quantity": "reaction energy with the by-product in the gas, from the reactants apart", "eV": {"r²SCAN+rVV10": -0.31, "HSE06-D3(BJ)": -0.38, "optB88-vdW": -0.48, "rev-vdW-DF2": -0.35, "ωB97M-V": -0.38}, "agreement": "The slab's 5 methods with dispersion agree on the sign, and span 0.17 eV, or 55% of r²SCAN+rVV10's value."}, {"quantity": "desorption energy of the by-product, which includes the surface's relaxation afterwards, with no barrier searched for", "eV": {"r²SCAN+rVV10": 0.06, "HSE06-D3(BJ)": 0.09, "optB88-vdW": 0.09, "rev-vdW-DF2": 0.07, "ωB97M-V": 0.09}, "agreement": "The slab's 5 methods with dispersion agree on the sign, and span 0.03 eV, about a value near zero."}], "states": [{"state": "the saddle", "is": "a saddle", "energy_eV": 1.37, "lengths_Å": {"H78–H89": 1.48, "N81–Si54": 1.92, "Si54–H78": 2.23, "N81–H89": 1.08}, "angles_deg": {"Si54–H78–H89": 68, "N81–H89–H78": 135, "H78–Si54–N81": 69, "H89–N81–Si54": 88}, "imaginary_wavenumber_per_cm": 374, "bonded_neighbours_Å": {"Si54": "N81 1.92, Si46 2.33, Si55 2.36, Si45 2.37", "H78": "none", "N81": "H88 1.02, H89 1.08, C82 1.44, Si54 1.92", "H89": "N81 1.08"}, "loewdin_charges_e": {"Si54": 0.39, "H78": -0.35, "N81": -0.46, "H89": 0.31, "mean of all atoms": 0.04}, "gap_eV": {"r²SCAN+rVV10": 1.51, "HSE06-D3(BJ)": 1.91}, "dipole_e_Å": 0.53}, {"state": "the path's end", "is": "a minimum", "energy_eV": -0.38, "lengths_Å": {"H78–H89": 0.74, "N81–Si54": 1.75, "Si54–H78": 4.1, "N81–H89": 2.7}, "bonded_neighbours_Å": {"Si54": "N81 1.75, Si46 2.36, Si45 2.37, Si55 2.42", "H78": "H89 0.74", "N81": "H88 1.01, C82 1.40, Si54 1.75", "H89": "H78 0.74"}, "loewdin_charges_e": {"Si54": 0.49, "H78": 0.03, "N81": -0.6, "H89": 0.03, "mean of all atoms": 0.04}, "gap_eV": {"r²SCAN+rVV10": 1.62, "HSE06-D3(BJ)": 2.07}, "dipole_e_Å": 0.1}, {"state": "the surface after the step", "is": "a minimum", "lengths_Å": {"N81–Si54": 1.75}, "bonded_neighbours_Å": {"Si54": "N81 1.75, Si46 2.36, Si45 2.37, Si55 2.41", "N81": "H88 1.01, C82 1.40, Si54 1.75"}, "loewdin_charges_e": {"Si54": 0.5, "N81": -0.6, "mean of all atoms": 0.04}, "gap_eV": {"r²SCAN+rVV10": 1.62, "HSE06-D3(BJ)": 2.06}, "band_edges_from_the_vacuum_eV": {"r²SCAN+rVV10": {"highest_filled": -5.09, "lowest_empty": -3.47}, "HSE06-D3(BJ)": {"highest_filled": -5.36, "lowest_empty": -3.29}}, "dipole_e_Å": 0.11}], "notes_on_the_results": {"doubts": ["Another proposed path, which might be lower, came to nothing in DFT. It reacted in another way first."]}}], "rates": {"about": "Rates are by transition-state theory, from each named method's energies on r²SCAN+rVV10's structures, with a value for each temperature. The spread is the range of the methods' logarithms. rev-vdW-DF2 and optB88-vdW are close kin, so their agreement shows little. Gases are ideal, with their translation, rigid rotation, symmetry number and spin. Calculated vibrations are r²SCAN+rVV10's harmonic ones, of the whole molecule and of the surface's light atoms that it engages. A small imaginary one counts as real, and any under 50 cm⁻¹ is raised to that. Estimated vibrations come from a rule of ours, which turns a gas's rigid motions into soft vibrations and is fitted to calculated ones, so their prefactors are only typical ones. On 919 calculated states, most of them outside that fit, it misses the free energy's thermal part by 12% on average (about 13-fold in a rate at 280 °C), and by far more with bulky ligands, so it's shifted to match a like calculated state where there is one. Every site is taken to cover 0.2 nm², to match the calculated one, to ignore its neighbours and to trap each molecule that strikes it while it's empty. Desorption follows from that by detailed balance. “At once” marks a constant over kT/h, about 10¹³ s⁻¹, where this theory fails and no spread is given. A reaction's rate is how fast an unreacted site is converted for good, if that were its only reaction. A product can fall back until its by-product leaves, or until a further step uses it up, which is assumed to take a second. Only the time that a site spends unreacted is counted, so a rate can exceed that step's. The rate includes the wait for a molecule, so it can't exceed the collisions, and methods that all reach that limit may still differ on the barrier. Tunnelling, other conformers and a weakly bound molecule's free gliding are left out, so the spread isn't the whole error. These are single steps on an ideal face, and not rates of growth.", "celsius": [150, 250, 350, 450], "gas_pressure_Pa": 10, "log10_collisions_with_a_site_per_second": [4.4, 4.4, 4.3, 4.3], "the_whole_molecule": {"vibrations": "calculated", "entropy_of_adsorption_J_per_mol_K_at_250_C_and_1_bar": -153, "desorption": {"log10_rate_constant_per_second": {"r²SCAN+rVV10": ["at once", "at once", "at once", "at once"], "rev-vdW-DF2": [12.9, "at once", "at once", "at once"], "optB88-vdW": [11.4, 12.4, 12.9, "at once"], "HSE06-D3(BJ)": [11.7, 12.6, "at once", "at once"], "ωB97M-V": [11.9, 12.7, "at once", "at once"]}}, "log10_share_of_sites_taken_if_it_did_not_react": {"r²SCAN+rVV10": [-8.5, -9.2, -9.6, -9.9], "rev-vdW-DF2": [-8.5, -9.2, -9.6, -9.9], "optB88-vdW": [-7.0, -8.0, -8.6, -9.0], "HSE06-D3(BJ)": [-7.3, -8.2, -8.8, -9.2], "ωB97M-V": [-7.5, -8.4, -8.9, -9.3], "spread": [1.5, 1.2, 1.0, 0.9]}}, "reactions": [{"equation": "aniline → NHPh* + H*, by N–H scission, opening one of the face's Si–Si bonds", "note": "By r²SCAN+rVV10 at 350 °C its product mostly falls back, so its rate rests on the assumed further step, and would be higher if that is quicker.", "vibrations": "calculated", "over_its_transition_state_from_the_bound_molecule": {"log10_prefactor_per_second_at_250_C": 11.2, "arrhenius_activation_energy_eV_at_250_C": {"r²SCAN+rVV10": 1.08, "rev-vdW-DF2": 1.02, "optB88-vdW": 1.04, "HSE06-D3(BJ)": 1.02, "ωB97M-V": 1.05}, "log10_rate_constant_per_second": {"r²SCAN+rVV10": [-1.7, 0.8, 2.5, 3.7], "rev-vdW-DF2": [-1.0, 1.4, 2.9, 4.1], "optB88-vdW": [-1.2, 1.2, 2.8, 4.0], "HSE06-D3(BJ)": [-0.9, 1.4, 3.0, 4.1], "ωB97M-V": [-1.3, 1.1, 2.7, 3.9], "spread": [0.8, 0.6, 0.5, 0.4]}}, "log10_reverse_rate_constant_per_second": {"r²SCAN+rVV10": [-4.1, -0.9, 1.2, 2.7], "rev-vdW-DF2": [-3.0, 0.0, 2.0, 3.4], "optB88-vdW": [-4.2, -1.0, 1.2, 2.7], "HSE06-D3(BJ)": [-2.8, 0.2, 2.1, 3.5], "ωB97M-V": [-4.9, -1.6, 0.7, 2.3], "spread": [2.1, 1.8, 1.4, 1.2]}, "log10_rate_of_first_reaching_its_product_per_site_per_second": {"r²SCAN+rVV10": [-10.2, -8.4, -7.2, -6.3], "rev-vdW-DF2": [-9.5, -7.8, -6.7, -5.8], "optB88-vdW": [-8.2, -6.8, -5.8, -5.1], "HSE06-D3(BJ)": [-8.2, -6.8, -5.8, -5.1], "ωB97M-V": [-8.8, -7.3, -6.2, -5.4], "spread": [2.0, 1.6, 1.4, 1.2]}, "log10_rate_per_site_per_second_if_it_were_the_only_reaction": {"r²SCAN+rVV10": [-10.2, -8.5, -8.4, -9.0], "rev-vdW-DF2": [-9.5, -8.1, -8.6, -9.2], "optB88-vdW": [-8.2, -6.8, -7.0, -7.8], "HSE06-D3(BJ)": [-8.2, -7.2, -7.9, -8.6], "ωB97M-V": [-8.8, -7.3, -7.0, -7.7], "spread": [2.0, 1.7, 1.6, 1.5]}}, {"equation": "Si–H* + aniline → Si–NHPh* + H₂", "vibrations": "calculated and estimated", "over_its_transition_state_from_the_bound_molecule": {"log10_prefactor_per_second_at_250_C": 11.2, "log10_rate_constant_per_second": {"r²SCAN+rVV10": [-9.0, -5.1, -2.5, -0.6], "rev-vdW-DF2": [-7.8, -4.2, -1.7, 0.1], "optB88-vdW": [-8.8, -5.0, -2.4, -0.5], "HSE06-D3(BJ)": [-7.8, -4.1, -1.7, 0.1], "ωB97M-V": [-9.5, -5.6, -2.9, -0.9], "spread": [1.7, 1.5, 1.2, 1.0]}}, "log10_rate_per_site_per_second_if_it_were_the_only_reaction": {"r²SCAN+rVV10": [-17.5, -14.3, -12.1, -10.5], "rev-vdW-DF2": [-16.3, -13.4, -11.3, -9.8], "optB88-vdW": [-15.8, -13.0, -11.0, -9.6], "HSE06-D3(BJ)": [-15.1, -12.3, -10.5, -9.1], "ωB97M-V": [-17.0, -13.9, -11.8, -10.3], "spread": [2.4, 2.0, 1.6, 1.4]}}]}, "run_times": ["placing of the adsorbate's starts, by geometry alone: 3 s on 4 vCPUs (AMD EPYC).", "relaxations with a learned potential, and not DFT, 2 runs (94 atoms): 1 to 33 s each on one shared H100.", "anneals by molecular dynamics, and relaxations with a learned potential, and not DFT, 3 runs (92 to 94 atoms): 47 to 86 s each on one shared H100.", "search for poses with the learned potential PET-MAD-S 1.6.0 and D3 (94 atoms): 1,111 s on 16 vCPUs (AMD EPYC).", "r²SCAN+rVV10 relaxation, with the learned potential PET-MAD choosing the steps, 13 runs (80 to 94 atoms): 30 to 94 s each on 16 vCPUs (AMD EPYC, Intel Xeon).", "r²SCAN+rVV10 single point, with a search for lower electronic states, 15 runs (80 to 94 atoms): 46 to 186 s each on 16 vCPUs (AMD EPYC).", "r²SCAN+rVV10 relaxation of a molecule in the DFT code, with the learned potential PET-MAD choosing the steps, 2 runs (2 to 14 atoms): 16 to 25 s each on 8 vCPUs (AMD EPYC).", "r²SCAN+rVV10 single point of a molecule in the DFT code, with a search for lower electronic states, 2 runs (2 to 14 atoms): 25 to 47 s each on 8 vCPUs (AMD EPYC).", "search for the step's paths with the learned potential PET-MAD and D3(BJ), 2 runs (94 atoms): 4,102 to 5,692 s each on 16 vCPUs (AMD EPYC).", "first guesses at the step's saddles with the learned potential PET-MAD and D3(BJ), 2 runs (94 atoms): 201 to 210 s each on 16 vCPUs (Intel Xeon).", "searches for saddles and their ends with a learned potential, and not DFT, 6 runs (94 atoms): 14 to 239 s each on one shared H100.", "turning groups about their bonds, with no energies, 2 runs: 2 to 3 s each on 4 vCPUs (AMD EPYC).", "checks of the proposed structures with the learned potential PET-MAD and D3(BJ), 2 runs (94 atoms): 183 to 189 s each on 8 vCPUs (AMD EPYC).", "r²SCAN+rVV10 search for saddles and their ends in the DFT code, with the learned potential PET-MAD choosing the steps, 2 runs (94 atoms): 1,160 to 2,229 s each on 16 vCPUs (AMD EPYC).", "rev-vdW-DF2 single point of a molecule in the DFT code, with a search for lower electronic states, 2 runs (2 to 14 atoms): 14 to 17 s each on 8 vCPUs (AMD EPYC).", "optB88-vdW single point of a molecule in the DFT code, with a search for lower electronic states, 2 runs (2 to 14 atoms): 14 to 16 s each on 8 vCPUs (AMD EPYC).", "HSE06-D3(BJ) single point of a molecule in the DFT code, with a search for lower electronic states, 2 runs (2 to 14 atoms): 12 to 32 s each on 8 vCPUs (AMD EPYC).", "ωB97M-V single point of a molecule in the DFT code, with a search for lower electronic states, 2 runs (2 to 14 atoms): 43 to 78 s each on 8 vCPUs (AMD EPYC).", "rev-vdW-DF2 single point, with a search for lower electronic states, 2 runs (80 to 94 atoms): 31 to 65 s each on 16 vCPUs (AMD EPYC).", "optB88-vdW single point, with a search for lower electronic states, 2 runs (80 to 94 atoms): 44 to 82 s each on 16 vCPUs (AMD EPYC).", "HSE06-D3(BJ) single point, with a search for lower electronic states (80 atoms): 17 s on one H200.", "ωB97M-V single point, with a search for lower electronic states, 2 runs (80 to 94 atoms): 42 to 43 s each on one H200.", "rev-vdW-DF2 single points on 3 structures in the DFT code, with a search for lower electronic states (94 atoms): 198 s on 16 vCPUs (AMD EPYC).", "optB88-vdW single points on 3 structures in the DFT code, with a search for lower electronic states (94 atoms): 210 s on 16 vCPUs (AMD EPYC).", "HSE06-D3(BJ) single points on 3 structures in the DFT code, with a search for lower electronic states (94 atoms): 45 s on one H200.", "ωB97M-V single points on 3 structures in the DFT code, with a search for lower electronic states (94 atoms): 135 s on one H200.", "rev-vdW-DF2 single points on 4 structures in the DFT code, with a search for lower electronic states (94 atoms): 279 s on 16 vCPUs (AMD EPYC).", "optB88-vdW single points on 4 structures in the DFT code, with a search for lower electronic states (94 atoms): 273 s on 16 vCPUs (AMD EPYC).", "HSE06-D3(BJ) single points on 4 structures in the DFT code, with a search for lower electronic states (94 atoms): 76 s on one H200.", "ωB97M-V single points on 4 structures in the DFT code, with a search for lower electronic states (94 atoms): 152 s on one H200.", "r²SCAN+rVV10 force constants by finite differences in the DFT code, 6 runs (80 to 94 atoms): 281 to 1,089 s each on 16 vCPUs (AMD EPYC).", "r²SCAN+rVV10 force constants by finite differences in the DFT code (14 atoms): 442 s on 8 vCPUs (AMD EPYC).", "HSE06-D3(BJ) single point, with a search for lower electronic states (94 atoms): 16 s on one H100."]}